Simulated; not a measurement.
{"formula": "CH2CoO3", "space_group": "R-3", "property": "orbital make-up of the electronic states", "method": {"name": "r²SCAN+U+rVV10 (U = 2.3 eV on Co), with Löwdin's projections of the states", "program": "our DFT code", "known_error": "In our tests on eleven compounds of Cr to Ni, VASP's U, which acts on other orbitals than our DFT code's, gave the d states 1 to 9 points more of the valence edge, in one made the lowest empty state another band's, and moved the d states' centre up by up to 0.4 eV and the anion's p down by up to 0.6 in the five where those were compared, while another choice of orbitals often changes a share by 10 to 60% of itself."}, "notes": ["Our DFT code projects the states on free atoms' orbitals, made orthogonal by Löwdin's method, and our own script averages over energy, so counts and shares are approximate.", "A shell's centre is the mean energy of the middle 80% of its filled states, over all its element's atoms, and its marks are the means around their 10% and 90% points. Its count includes its share of the bonds, so a formally empty shell has one too.", "Energies are from the valence-band top, and states are counted down to −12 eV. A shell may have gaps between its marks, so its centre is a mean and needn't be a level. Weight in a distant band can pull a mark far out, and the centre too.", "The U lowers the filled states of the shell that it acts on and raises the empty ones, so these figures depend on its size.", "The shares of the highest filled and the lowest empty state are means over any states that are degenerate with them. Those within 0.3 eV can differ, since a flatter band nearby can outweigh that state.", "The rest of the states lies in shells that aren't named, such as most elements' outer s, or in no orbital, as between the atoms. Most metals' empty p shells aren't projected on, so their neighbours' counts and shares take in part of that weight.", "The remaining notes are on the crystal's structure and ground state.", "In our tests on oxides, the gap in r²SCAN with a U missed measured ones by 0.5 eV on average, and was about as often too wide as too narrow.", "r²SCAN+U+rVV10 can choose the wrong magnetic order, or give one to a crystal that really has none."], "caution": "Some of these results are doubtful; see the notes after them.", "values": {"filled_shells": {"Co 3d": {"electrons_per_atom": 7.2, "centre_eV": -2.33, "lower_mark_eV": -5.2, "upper_mark_eV": -0.3}, "H 1s": {"electrons_per_atom": 0.6, "centre_eV": -6.6, "lower_mark_eV": -10.5, "upper_mark_eV": -1.9}, "C 2p": {"electrons_per_atom": 2.0, "centre_eV": -7.2, "lower_mark_eV": -10.2, "upper_mark_eV": -5.0}, "O 2p": {"electrons_per_atom": 4.9, "centre_eV": -4.31, "lower_mark_eV": -8.1, "upper_mark_eV": -1.4}}, "shares_within_0.3_eV_of_the_valence_band_top_percent": {"Co 3d": 63, "O 2p": 34, "H 1s": 1, "the rest": 2}, "shares_within_0.3_eV_of_the_conduction_band_bottom_percent": {"Co 3d": 75, "C 2p": 13, "O 2p": 8, "the rest": 3}, "shares_of_the_highest_filled_state_percent": {"Co 3d": 70, "O 2p": 28, "H 1s": 1, "the rest": 1}, "shares_of_the_lowest_empty_state_percent": {"Co 3d": 56, "C 2p": 25, "O 2p": 13, "the rest": 5}, "other_spins_edge_below_the_valence_band_top_eV": 0.02, "other_spins_edge_above_the_conduction_band_bottom_eV": 0.04, "top_and_bottom_have_opposite_spins": false}, "structure": {"cell": {"a": 11.57, "c": 11.535}, "sites": [["Co", "18f", 0.0579, 0.2121, 0.4127], ["H", "18f", 0.0763, 0.8775, 0.8359], ["H", "18f", 0.0643, 0.2518, 0.6401], ["C", "18f", 0.0045, 0.2276, 0.1589], ["O", "18f", 0.0007, 0.298, 0.0787], ["O", "18f", 0.0484, 0.1761, 0.5924], ["O", "18f", 0.0673, 0.4946, 0.903]], "relaxed_in": "r²SCAN+U+rVV10 (U = 2.3 eV on Co)", "starting_structure": "a measured one from the Crystallography Open Database"}, "ground_state": {"method": "r²SCAN+U+rVV10", "program": "our DFT code", "energy_above_hull_meV_per_atom": 87, "magnetic_order": "ferrimagnetic", "kind_of_order_is_decided_in_this_method": false}, "notes_on_the_results": {"notes": ["What a shell has below the lowest energy that is counted, as in the 2s bands of N, O and F, is left out, so its count can be short. That limit may run through a band here, so the marks and centres of H 1s and C 2p may depend on it.", "The remaining notes are on the crystal's structure and ground state.", "The lowest calculated mixture of competing phases rests on the fitted energy of Co, with which that metal's compounds are usually off by 0.1 eV for each of its atoms, and seldom by over 0.3. Alloys and other metal-rich compounds of Co are left out in r²SCAN+U+rVV10, and one of them might lower the mixture.", "The magnetic order is undecided, since the lowest states are too close to rank with confidence.", "The electrons with a U may settle in several states, and this is the lowest that a search found in this cell."]}, "run_times": {"this_property": ["Our DFT code, r²SCAN+U+rVV10 single point with density of states (42 atoms, 4×4×4 k-mesh, 8×8×8 k-mesh for the density of states, spin-polarised): 6.4 min on 16 vCPUs (AMD EPYC)."]}}